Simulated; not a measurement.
{"film": "Al3Ta", "face": "Al₃Ta(110)", "precursor": "Ta((CH3)3CN)(N(CH3)2)3", "co_reactants": ["Al(CH3)2Cl", "H2"], "about": "A calculated cycle of thermal atomic layer deposition (ALD), in growth on one face of the film itself, so it says nothing of nucleation on another material. Its values are calculated, and use a measurement only where they say so. The precursor and the process may never have been tried, and volatility wasn't calculated. * marks an adsorbed species, (g) a gas and (s) a solid. Formulas show which atoms are joined, and no multiple bonds.", "caveat": "In rev-vdW-DF2's tests of this slab with Cl, CO and an adatom, a finer k-mesh than the energies' moved an energy of adsorption by up to 0.01 eV (0.7%), a wider cell (where the site was the same) by 0.01 eV (0.6%), and more held layers by 0.04 eV (2.3%), where the percentages are of those energies' mean size.", "series": ["Thermal ALD on Al₃Ta(110) with Al(CH3)2Cl and then H2, in which the metal's precursor changes", "Thermal ALD on Al₃Ta(110) from Ta((CH3)3CN)(N(CH3)2)3, in which the co-reactant changes", "Thermal ALD from Ta((CH3)3CN)(N(CH3)2)3 and Al(CH3)2Cl and then H2, in which the film or its face changes"], "conditions": "Ta((CH3)3CN)(N(CH3)2)3 at 10 Pa for 2 s, then Al(CH3)2Cl at 100 Pa for 10 s, then H2 at 100 Pa for 10 s, each followed by 5 s in vacuum. Single Al(CH3)2Cl units are in equilibrium with larger molecules, which are taken to land as such units with no barrier.", "method": {"slab": "The slab was cut from the crystal at rev-vdW-DF2's lattice (a = 3.846, c = 8.550 Å), and is 8.1 Å thick, with its lowest 57% of atoms held and Al outermost. In rev-vdW-DF2 it had the lowest surface energy of 23 endings of 9 low-index faces that aren't polar, each in its smallest cell, at chemical potentials midway between those of the film's equilibria with its two neighbouring solids.", "dft": "Plane-wave PAW DFT in our DFT code. Each adsorbed fragment and each step was calculated alone on a slab about 11 to 14 Å wide. Learned potentials proposed poses and paths, and rev-vdW-DF2 gave the structures and the adsorbates' harmonic vibrations. r²SCAN+rVV10, optB88-vdW and RPBE are single points on those. optB88-vdW is close kin to rev-vdW-DF2, so their agreement shows little. RPBE has no dispersion, and can leave a molecule unbound on those structures, which acts as a false barrier to its landing, so its kinetics means little for bulky precursors.", "network": "The steps were listed by rule: the loss of each ligand, the scissions of small fragments, chosen transfers of H and of ligands, and the ways to volatile products. A step outside that list may be faster. A metal complex or silane that any of our cycles doses is taken only in the pose in which it lands, even where a step makes it on the face. Some have a form that is lower by 0.2 to about 2 eV, so such a step can be far too slow. A larger ligand breaks down only by the one or two routes that a rough search with the learned potential PET-MAD found easiest, and takes H in one order. That choice matters: for one Ru precursor, adding other cycles' carbon fragments cut the growth 7 to 600 times, and the precursor's own deposition thousands of times. The co-reactant by itself runs on all this cycle's steps, which depend on the precursor's ligands, so its own deposit, and whether growth counts as self-limited, can differ greatly between cycles on one face.", "rates": "Harmonic transition-state theory, on the adsorbates' own modes less a saddle's lowest, with those under 50 cm⁻¹ raised to that, and ideal gases with their full entropy. There's no tunnelling, and equivalent paths count once. Diffusion and a molecule's landing in its adsorbed state are assumed to have no barrier. An atom joins or leaves a solid, with no barrier, as a bare adatom. On a flat face a lone one usually lies well above the solid, so the last ligand may leave more easily at a real step or island. A metal atom can also do so with one of the face's O, as at a kink, and in a further run with one halogen. Either can give etching, which may or may not be real. Where DFT's layers of a compound film's own elements, or of Al or Zn, gather into islands, atoms also pass straight between those and the solids, which can speed etching as well as growth, though a step's values are a lone adatom's. Other atoms first have to leave theirs.", "simulation": "Our own mean-field rate equations, with 15 sites a nm² and nothing fitted to measurements, ran from the clean face for up to 100 cycles. Residues can go on building up for thousands, so even a growth that isn't marked as still changing may later fall, or stop. By-products never return, one with a metal, Si or B but no C or H leaves no faster than its vapour pressure in that functional allows (where it isn't also a reactant, and the calculated solids and 100 Pa of O2 can make it up; RPBE's is often many powers of ten above the others', and can give false etching), and the face keeps its structure. In a cycle, residues stay on top and block the face, and a solid that their chemical potentials favour is only noted. The precursor was also run by itself, on the steps that all its cycles on this face share, and once more with its metal's carbides, nitrides, oxides and phosphides free to grow and one atomic layer of the film within reach. Any carbon of its own can also become graphite, with no barrier, in a third such run, and in no other. In those three its own O, and its N except on a nitride, are crowded as its other fragments are. No other solid has a surface of its own, so the model can miss the growth of an oxide that ends a real window. The cycles ended sooner only where they repeated exactly, or were very slow to integrate. Any others are marked as still changing if their deposit varied by over 5% plus 0.005 atoms a nm² in the last 30, unless they swing. A swing's mean can depend on the time steps. The metal and each calculated compound of the film's two elements can grow, with no barrier to nucleation or to mixing, though a bare metal atom reaches a compound only through its pure solid, and one atomic layer of the earlier film can react in each cycle, or in the whole of a reactant's run by itself. Many windows rest on that depth. Bare foreign adatoms that are under 1e-20 a site name no solid, unless the face also holds islands of them, or bare carbon chains.", "crowding": "A fragment's binding weakens as in DFT's layers of it, or of one with the same two or more atoms other than H, and steeply beyond the densest, which a small cell can make too sharp for a large ligand. Any other, and NH3, is raised by the layer's spreading pressure times its van der Waals footprint, and if it's volatile by at most its binding. Any attraction in DFT's layers is left out, unless single atoms gather into islands. A gas with a calculated vapour pressure counts as volatile above 1e-4 Pa, a sharp switch that can itself start or stop the growth. Only this cycle's own layers lend their curves, so another cycle on this face may crowd the same fragment differently. A molecule that may lie on top of the layer takes almost no room, so one that evaporates slowly can pile up past a layer. A metal complex's saddle is raised as its reactants are, and any other by the mean of its two sides. There are no hydrogen bonds between unlike species, so NH3 and H2O are hindered too much. In 5678 of our rev-vdW-DF2 calculations of a fragment or a saddle in a layer of another, made after this rule was chosen, the mean rise was 0.52 eV, and 0.80 eV by this rule, whose mean error was 0.50 eV (77% of the rises' mean size). 40% of those layers were of O, CO, Cl or F, and 75% on pure metals. A full layer can jam, since a step's products need their whole size in it, which can give a false lack of growth. Growth can be very sensitive to those sizes: making one residue 7% smaller cut one cycle's a hundredfold, and giving fragments that differ only in H their own sizes, in place of one, moved some onsets by over 200 K, in several functionals alike. The model also assumes that H crowds only H, that bare metal atoms crowd only each other, that a co-reactant's own O, N, halogen, Si, B, Al or Zn species crowd only each other (but for O beside a halide or oxide precursor), and that all the rest crowd each other. In DFT's layers those groups do crowd each other. The assumption stands in for a real layer's defects and for reactions on top of it, so the groups' amounts can add up to more than a real face holds. One further run has a single group. Where a layer was calculated in two cells, and its lone fragment binds more strongly in the wider one than in the narrower, that gain is left out, as is any smaller repulsion."}, "checks_against_measurements": ["This model missed our pass mark against published processes (70% of each outcome right, and temperatures within 50 K, better than guessing their median and 75% in order). So did an earlier version, whose cases guided its changes. It ran at its own doses, on flat faces, and is fitted to no case, but wasn't built blind to any. Growth counted, self-limited or not, at any temperature that the paper tried, unless one foreign solid stayed favoured. The figures are rev-vdW-DF2's. Its new cases are too few for a pass. Of 6 processes that grew the metal, it grew it in 3, but all of those are just old cases with one more dose. In 6 that grew an oxide or a nitride, it grew no metal, but nothing else either. For 7 precursors, its temperatures of decomposition were a mean 219 K from the published ones (42% of the absolute temperature; +162 K with its sign), or 120 K (23%; +40 K) if their carbon can become graphite, against 85 K for guessing their median. Many of the published ones are only upper bounds, and one is disputed. On the old cases, which are no test of the changes, it grew the metal in 19 of the 24 that did (RPBE in 4, and rev-vdW-DF2 in 2 if every adsorbate crowds every other), and wrongly in 3 of the 11 that didn't. It was off by 78 K (16%; +58 K) in 18 lowest reported temperatures of growth, against 47 K for guessing, and by 267 K (50%; +255 K) in 8 of decomposition, or 126 K (24%; +37 K) with graphite, against 86 K. Temperatures outside 50 to 650 °C count as those ends, and without graphite 9 of the 15 precursors didn't decompose below 650 °C. Most of the processes that grew the metal burn the ligands of Ru, Rh or Ir, and none confirms the model's growth from a chloride, or of a silicide or an aluminide.", "Against the tabulated enthalpies of 26 whole reactions of 12 precursors (halides, carbonyls and RuO₄), for each molecule of precursor, the mean absolute error was 1.57 eV (47% of the mean size) in rev-vdW-DF2, 1.59 (47%) in r²SCAN+rVV10, 1.94 (57%) in optB88-vdW and 1.76 (52%) in RPBE. Every one was too far uphill in every method, so the methods' spread doesn't show this error. VASP repeated three of them in all but RPBE, and was a further 0.05 to 0.36 eV uphill (2% to 13% of the error). In rev-vdW-DF2, 93 differences between them of over 0.3 eV (5.1 on average) were 15% off, and 95% had the right sign. So rev-vdW-DF2 missed our pass mark (0.5 eV and 15%). For 3 that burn two precursors' ligands, the mean absolute error was 5.53 eV (8.9% of the mean size) in rev-vdW-DF2, 4.46 (7.1%) in r²SCAN+rVV10, 5.67 (9.1%) in optB88-vdW and 4.88 (7.8%) in RPBE. So rev-vdW-DF2 missed our pass mark (the same).", "Against 15 barriers of small molecules on Ru, Rh, Ir and NiAl, derived from measurements (three are those of functionals that match molecular beams, one of them RPBE), the mean absolute error was 0.41 eV (46% of the mean size) in rev-vdW-DF2, 0.50 (55%) in r²SCAN+rVV10, 0.35 (39%) in optB88-vdW and 0.16 (18%) in RPBE. On average rev-vdW-DF2 put the 7 from the gas 0.56 eV (77%) too low, the 5 splittings on the surface 0.29 eV (31%) too low and the 3 recombinations 0.28 eV (22%) too high. In rev-vdW-DF2, 29 differences between them of over 0.2 eV (0.87 on average) were 58% off, and 86% had the right sign. So rev-vdW-DF2 missed our pass mark (0.2 eV and 25%, with differences under 50% off and 85% right in sign). RPBE met it. Trends between faces are barely tested. No measured case had a halogen, a precursor or a large ligand, or was on Mo or a silicide.", "Against 9 binding energies of H, O and small molecules on Ru, Rh and Ir, derived from measurements, the mean absolute error was 0.33 eV (29% of the mean size) in rev-vdW-DF2, 0.49 (43%) in r²SCAN+rVV10, 0.33 (29%) in optB88-vdW and 0.29 (25%) in RPBE. In rev-vdW-DF2, all of them were too strong. RPBE's error is mostly that of NH₃ and two alkanes, which it binds too weakly or not at all. In rev-vdW-DF2, 7 differences between them of over 0.2 eV (0.61 on average) were 25% off, and 100% had the right sign. So rev-vdW-DF2 missed our pass mark (0.2 eV and 25%, with differences under 50% off and 85% right in sign). Trends between faces are barely tested. No measured case had a halogen, a precursor or a large ligand, or was on Mo or a compound."], "this_network": {"fragments": 110, "steps": {"with a saddle": 159, "with no saddle on their lowest proposed path": 5, "with an estimated top": 1, "dropped, since a fragment of theirs falls apart by itself": 1}, "layers": 18}, "how_steps_are_given": "Each functional's list is the reaction energy and the barrier (electronic, in eV), and log10 of the rate constant per second at 200, 300 and 400 °C. All are for the bare face, and count from reactants that lie apart, so crowding changes them. A rate is the constant times each reactant's coverage, and a landing's is for one site at its dose's pressure. The bonds and the prefactor are rev-vdW-DF2's, and the prefactor goes with the electronic barrier at 300 °C. The lists of fastest steps rank only scissions, chosen transfers and desorption, and not additions or most other reverse steps, which may be faster.", "cycle": {"simulation": "rev-vdW-DF2's at 400 °C", "outcome": "no growth of Al3Ta, with solid C favoured", "route": "A closed route for one unit of film, which doesn't run at any useful rate. It's pieced together from the commonest steps in any of that simulation's cycles, with a preference for taking up a co-reactant and for ordinary by-products. On balance this route takes up no H2.", "net": {"reaction": "Ta((CH3)3CN)(N(CH3)2)3(g) + 3 [Al(CH3)2Cl]2(g) → Al3Ta(s) + 3 Al(CH3)Cl2(g) + CH3C(CH2)CH3(g) + 3 CH3NCH2(g) + 5/4 C2H4(g) + HCN(g) + 3/2 H2(g) + 11/2 CH4(g)", "electronic energy, and free energy at 200, 300 and 400 °C with each gas at 1 bar, in eV": {"rev-vdW-DF2": [8.13, -0.63, -2.27, -3.88], "r²SCAN+rVV10": [9.01, 0.25, -1.39, -3.0], "optB88-vdW": [8.83, 0.08, -1.56, -3.18], "RPBE": [5.74, -3.02, -4.66, -6.27]}, "agreement": "The functionals agree on the sign at 300 °C, where they differ by up to 3.27 eV, or 132% of its mean size.", "by_other_methods": {"about": "Enthalpy at 298 K, partly from measurement. The gases and the solid's free atoms are in each method, in Gaussians, with rev-vdW-DF2's vibrations. The atoms condense by their elements' measured enthalpies of sublimation (CRC Handbook, 2000), and a compound forms from its elements in rev-vdW-DF2. It has no spin–orbit coupling, whose lowering of a heavy atom would put deposition further downhill. No rate or simulation uses it. Against the tabulated enthalpies of 12 reductions of gaseous halides and oxides by H₂, the mean absolute error was 0.46 eV (20% of the mean size) in ωB97M-V, 0.55 (23%) in ωB97M(2) and 0.35 (15%) in CCSD(T). So ωB97M-V missed our pass mark (0.5 eV and 15%). On the 26 reactions by which the slabs' methods were checked, the mean absolute error was 0.72 eV (21% of the mean size) in ωB97M-V, 0.85 (25%) in ωB97M(2) and 0.32 (9.4%) in CCSD(T). On the 3 that burn ligands, the mean absolute error was 1.68 eV (2.7% of the mean size) in ωB97M-V, 1.68 (2.7%) in ωB97M(2) and 0.32 (2.1%) in CCSD(T) (on the 1 that gave a value). No scored case had Rh or Ir.", "enthalpy_at_25_°C_eV": {"CCSD(T)": 7.77, "ωB97M-V": 8.03, "ωB97M(2)": 8.35}}}, "doses": [{"dose": "Ta((CH3)3CN)(N(CH3)2)3", "sum": "1/5 Al3Ta(s) + Ta((CH3)3CN)(N(CH3)2)3(g) → 3/5 Ta2Al(s) + CH3C(CH2)CH3(g) + 3 CH3NCH2(g) + 3/2 H2(g) + NH*", "steps": [{"step": "Ta((CH3)3CN)(N(CH3)2)3(g) → Ta((CH3)3CN)(N(CH3)2)3*", "rev-vdW-DF2": [-2.58, 0.0, 3.6, 3.6, 3.5], "r²SCAN+rVV10": [-2.8, 0.0, 3.6, 3.6, 3.5], "optB88-vdW": [-2.7, 0.0, 3.6, 3.6, 3.5], "RPBE": [0.32, 0.32, -10.9, -10.1, -9.5]}, {"step": "Ta((CH3)3CN)(N(CH3)2)3* → Ta((CH3)3CN)(N(CH3)2)2* + N(CH3)2*", "rev-vdW-DF2": [-0.67, 0.63, 7.3, 8.5, 9.3], "r²SCAN+rVV10": [-0.63, 0.68, 6.8, 8.0, 8.9], "optB88-vdW": [-0.63, 0.63, 7.4, 8.5, 9.3], "RPBE": [-1.12, 0.45, 9.3, 10.1, 10.7], "bonds_at_the_saddle": "Ta–N 3.28 Å", "log10_prefactor": 14.0}, {"step": "Ta((CH3)3CN)(N(CH3)2)2* → Ta((CH3)3CN)(N(CH3)2)* + N(CH3)2*", "rev-vdW-DF2": [-0.33, 0.68, 6.2, 7.5, 8.3], "r²SCAN+rVV10": [-0.29, 0.75, 5.5, 6.8, 7.8], "optB88-vdW": [-0.33, 0.63, 6.7, 7.9, 8.6], "RPBE": [-0.49, 0.74, 5.5, 6.9, 7.8], "bonds_at_the_saddle": "Ta–N 3.29 Å", "log10_prefactor": 13.4}, {"step": "Ta((CH3)3CN)(N(CH3)2)* → Ta(N(CH3)2)* + (CH3)3CN*", "rev-vdW-DF2": [1.04, 1.75, -5.2, -2.0, 0.2], "r²SCAN+rVV10": [1.07, 1.89, -6.7, -3.3, -0.8], "optB88-vdW": [1.01, 1.72, -4.9, -1.8, 0.4], "RPBE": [0.87, 1.73, -5.0, -1.9, 0.4], "bonds_at_the_saddle": "Ta–N 3.40 Å", "log10_prefactor": 13.3}, {"step": "(CH3)3CN* → CH3C(CH2)(CH3)N* + H*", "rev-vdW-DF2": [0.88, 1.87, -5.8, -2.6, -0.4], "r²SCAN+rVV10": [1.02, 1.98, -6.9, -3.5, -1.1], "optB88-vdW": [0.87, 1.96, -6.7, -3.4, -1.0], "RPBE": [0.98, 2.02, -7.4, -3.9, -1.5], "bonds_at_the_saddle": "C–H 1.55 Å", "log10_prefactor": 13.9}, {"step": "CH3C(CH2)(CH3)N* → CH3C(CH2)CH3* + N*", "rev-vdW-DF2": [0.37, 0.74, 6.1, 7.4, 8.4], "r²SCAN+rVV10": [0.37, 0.79, 5.5, 7.0, 8.0], "optB88-vdW": [0.3, 0.69, 6.6, 7.8, 8.7], "RPBE": [0.03, 0.6, 7.5, 8.6, 9.4], "bonds_at_the_saddle": "C–N 2.31 Å", "log10_prefactor": 13.9}, {"step": "CH3C(CH2)CH3* → CH3C(CH2)CH3(g)", "rev-vdW-DF2": [0.55, 0.55, 10.7, 11.5, 12.1], "r²SCAN+rVV10": [0.59, 0.59, 10.3, 11.2, 11.8], "optB88-vdW": [0.6, 0.6, 10.1, 11.1, 11.7], "RPBE": [-0.1, 0.0, 13.0, 13.1, 13.1], "log10_prefactor": 16.4}, {"step": "Ta(N(CH3)2)* → Ta* + N(CH3)2*", "note": "Its lowest proposed path had no saddle. Any further barrier is the height of a pose on that path over the lowest one.", "rev-vdW-DF2": [0.35, 6.3, 7.4, 8.2], "r²SCAN+rVV10": [0.59, 0.75, 4.1, 5.5, 6.6], "optB88-vdW": [0.34, 6.4, 7.4, 8.2], "RPBE": [0.72, 1.01, 1.3, 3.2, 4.6], "log10_prefactor": 12.2}, {"step": "N(CH3)2* → CH3NCH2* + H*", "times": "3", "rev-vdW-DF2": [0.98, 1.4, 0.0, 2.3, 4.0], "r²SCAN+rVV10": [1.06, 1.51, -1.3, 1.3, 3.1], "optB88-vdW": [0.98, 1.36, 0.3, 2.6, 4.2], "RPBE": [1.18, 1.33, 0.6, 2.9, 4.5], "bonds_at_the_saddle": "C–H 1.99 Å", "log10_prefactor": 14.6}, {"step": "CH3NCH2* → CH3NCH2(g)", "times": "3", "rev-vdW-DF2": [1.58, 1.58, 1.8, 4.6, 6.5], "r²SCAN+rVV10": [1.65, 1.65, 1.0, 4.0, 6.0], "optB88-vdW": [1.6, 1.6, 1.6, 4.4, 6.4], "RPBE": [0.66, 0.66, 11.6, 12.7, 13.1], "log10_prefactor": 18.5}, {"step": "2 H* → H2*", "times": "3/2", "rev-vdW-DF2": [-0.18, 0.82, 4.8, 6.3, 7.4], "r²SCAN+rVV10": [-0.15, 0.85, 4.4, 6.0, 7.1], "optB88-vdW": [-0.17, 0.86, 4.4, 5.9, 7.1], "RPBE": [-0.28, 0.8, 5.0, 6.5, 7.5], "bonds_at_the_saddle": "H–H 1.22 Å", "log10_prefactor": 13.5}, {"step": "H2* → H2(g)", "times": "3/2", "rev-vdW-DF2": [0.06, 0.06, 11.6, 11.5, 11.5], "r²SCAN+rVV10": [0.05, 0.05, 11.6, 11.5, 11.5], "optB88-vdW": [0.07, 0.07, 11.5, 11.4, 11.4], "RPBE": [-0.01, 0.0, 12.3, 12.1, 12.0], "log10_prefactor": 12.0}, {"step": "H* + N* → NH*", "rev-vdW-DF2": [-0.96, 0.71, 6.0, 7.4, 8.3], "r²SCAN+rVV10": [-1.1, 0.72, 6.0, 7.3, 8.2], "optB88-vdW": [-0.91, 0.8, 5.2, 6.6, 7.7], "RPBE": [-0.99, 0.72, 6.0, 7.3, 8.2], "bonds_at_the_saddle": "N–H 1.66 Å", "log10_prefactor": 13.6}, {"step": "Ta* → Ta(s)", "reaction_energy_eV": {"rev-vdW-DF2": -2.2, "r²SCAN+rVV10": -2.41, "optB88-vdW": -2.14, "RPBE": -2.03}}, {"step": "2/5 Al3Ta(s) → 1/5 Ta2Al(s) + Al*", "times": "1/2", "reaction_energy_eV": {"rev-vdW-DF2": 0.61, "r²SCAN+rVV10": 0.75, "optB88-vdW": 0.59, "RPBE": 0.6}}, {"step": "2 Ta(s) + Al* → Ta2Al(s)", "times": "1/2", "reaction_energy_eV": {"rev-vdW-DF2": -0.96, "r²SCAN+rVV10": -1.23, "optB88-vdW": -0.92, "RPBE": -1.01}}]}, {"dose": "Al(CH3)2Cl", "sum": "3/5 Ta2Al(s) + 3 [Al(CH3)2Cl]2(g) + NH* → 6/5 Al3Ta(s) + 3 Al(CH3)Cl2(g) + 5/4 C2H4(g) + HCN(g) + 11/2 CH4(g)", "steps": [{"step": "[Al(CH3)2Cl]2(g) → 2 Al(CH3)2Cl*", "times": "3", "rev-vdW-DF2": [-1.74, 0.0, 4.4, 2.6, 1.0], "r²SCAN+rVV10": [-1.95, 0.0, 4.7, 3.8, 2.2], "optB88-vdW": [-1.63, 0.0, 4.5, 3.0, 1.4], "RPBE": [-0.31, 0.0, -1.3, -3.3, -4.6]}, {"step": "Al(CH3)2Cl* → Al(CH3)Cl* + CH3*", "times": "6", "rev-vdW-DF2": [0.25, 0.43, 8.8, 9.6, 10.1], "r²SCAN+rVV10": [0.37, 0.47, 8.4, 9.3, 9.9], "optB88-vdW": [0.23, 0.45, 8.6, 9.4, 10.0], "RPBE": [0.09, 0.39, 9.2, 9.9, 10.4], "bonds_at_the_saddle": "Al–C 3.65 Å", "log10_prefactor": 13.4}, {"step": "Al(CH3)Cl* → AlCl* + CH3*", "times": "3", "rev-vdW-DF2": [0.69, 0.75, 4.9, 6.3, 7.3], "r²SCAN+rVV10": [0.83, 0.83, 4.4, 5.9, 6.9], "optB88-vdW": [0.66, 0.74, 5.1, 6.5, 7.4], "RPBE": [0.61, 0.64, 6.2, 7.3, 8.2], "bonds_at_the_saddle": "Al–C 4.07 Å", "log10_prefactor": 13.0}, {"step": "AlCl* → Al* + Cl*", "times": "3", "rev-vdW-DF2": [-0.28, 0.15, 11.1, 11.4, 11.6], "r²SCAN+rVV10": [-0.22, 0.24, 10.2, 10.6, 10.9], "optB88-vdW": [-0.26, 0.16, 11.0, 11.3, 11.5], "RPBE": [-0.26, 0.11, 11.5, 11.7, 11.9], "bonds_at_the_saddle": "Al–Cl 2.26 Å", "log10_prefactor": 12.7}, {"step": "Al(CH3)Cl* + Cl* → Al(CH3)Cl2*", "times": "3", "rev-vdW-DF2": [-0.47, 0.04, 12.1, 12.1, 12.2], "r²SCAN+rVV10": [0.05, 11.9, 12.0, 12.1], "optB88-vdW": [-0.49, 0.01, 12.3, 12.3, 12.4], "RPBE": [-0.38, 0.02, 12.2, 12.3, 12.3], "bonds_at_the_saddle": "Al–Cl 5.41 Å", "log10_prefactor": 12.5}, {"step": "Al(CH3)Cl2* → Al(CH3)Cl2(g)", "times": "3", "rev-vdW-DF2": [2.01, 2.01, -3.6, 0.0, 2.5], "r²SCAN+rVV10": [2.15, 2.15, -5.0, -1.2, 1.5], "optB88-vdW": [2.0, 2.0, -3.4, 0.1, 2.6], "RPBE": [1.15, 1.15, 5.5, 7.5, 8.9], "log10_prefactor": 17.7}, {"step": "1/5 Ta2Al(s) + Al* → 2/5 Al3Ta(s)", "times": "3", "reaction_energy_eV": {"rev-vdW-DF2": -0.61, "r²SCAN+rVV10": -0.75, "optB88-vdW": -0.59, "RPBE": -0.6}}, {"step": "CH3* → CH2* + H*", "times": "7/2", "rev-vdW-DF2": [0.58, 1.52, -2.6, 0.0, 1.8], "r²SCAN+rVV10": [0.62, 1.48, -2.1, 0.3, 2.1], "optB88-vdW": [0.56, 1.65, -4.0, -1.2, 0.8], "RPBE": [0.72, 1.81, -5.6, -2.6, -0.4], "bonds_at_the_saddle": "C–H 1.67 Å", "log10_prefactor": 13.3}, {"step": "CH2* → CH* + H*", "times": "7/2", "rev-vdW-DF2": [0.64, 0.91, 4.9, 6.4, 7.4], "r²SCAN+rVV10": [0.69, 0.93, 4.8, 6.3, 7.4], "optB88-vdW": [0.64, 0.97, 4.3, 5.9, 7.0], "RPBE": [0.8, 1.09, 3.0, 4.8, 6.1], "bonds_at_the_saddle": "C–H 1.81 Å", "log10_prefactor": 14.4}, {"step": "2 CH* → C2H2*", "times": "5/4", "rev-vdW-DF2": [-0.13, 0.72, 5.7, 7.0, 7.9], "r²SCAN+rVV10": [-0.2, 0.7, 5.9, 7.2, 8.1], "optB88-vdW": [-0.04, 0.8, 4.8, 6.3, 7.3], "RPBE": [-0.25, 0.72, 5.7, 7.0, 8.0], "bonds_at_the_saddle": "C–C 2.04 Å", "log10_prefactor": 13.3}, {"step": "NH* → H* + N*", "rev-vdW-DF2": [0.96, 1.68, -2.8, 0.1, 2.1], "r²SCAN+rVV10": [1.1, 1.82, -4.3, -1.2, 1.0], "optB88-vdW": [0.91, 1.71, -3.0, -0.2, 1.9], "RPBE": [0.99, 1.71, -3.1, -0.2, 1.8], "bonds_at_the_saddle": "N–H 1.66 Å", "log10_prefactor": 14.9}, {"step": "C2H2* + H* → CH2CH*", "times": "5/4", "rev-vdW-DF2": [0.4, 8.8, 9.6, 10.1], "r²SCAN+rVV10": [-0.63, 0.39, 8.9, 9.6, 10.1], "optB88-vdW": [-0.59, 0.47, 8.1, 9.0, 9.6], "RPBE": [-0.79, 0.44, 8.3, 9.2, 9.7], "bonds_at_the_saddle": "C–H 1.62 Å", "log10_prefactor": 13.1}, {"step": "CH2CH* + H* → C2H4*", "times": "5/4", "rev-vdW-DF2": [0.43, 8.1, 8.9, 9.4], "r²SCAN+rVV10": [-0.49, 0.44, 8.0, 8.8, 9.3], "optB88-vdW": [-0.56, 0.48, 7.5, 8.4, 9.0], "RPBE": [-0.6, 6.9, 7.9, 8.6], "bonds_at_the_saddle": "C–H 1.53 Å", "log10_prefactor": 12.6}, {"step": "C2H4* → C2H4(g)", "times": "5/4", "rev-vdW-DF2": [0.63, 0.63, 10.1, 11.2, 11.9], "r²SCAN+rVV10": [0.6, 0.6, 10.4, 11.4, 12.1], "optB88-vdW": [0.68, 0.68, 9.6, 10.7, 11.5], "RPBE": [0.16, 0.16, 13.0, 13.1, 13.1], "log10_prefactor": 16.7}, {"step": "CH3* + H* → CH4*", "times": "11/2", "rev-vdW-DF2": [-0.53, 1.15, 0.7, 2.9, 4.4], "r²SCAN+rVV10": [-0.6, 1.15, 0.7, 2.9, 4.4], "optB88-vdW": [-0.49, 1.23, -0.1, 2.2, 3.8], "RPBE": [-0.67, 1.16, 0.6, 2.8, 4.3], "bonds_at_the_saddle": "C–H 1.61 Å", "log10_prefactor": 13.0}, {"step": "CH4* → CH4(g)", "times": "11/2", "rev-vdW-DF2": [0.13, 0.13, 11.4, 11.4, 11.5], "r²SCAN+rVV10": [0.14, 0.14, 11.4, 11.4, 11.4], "optB88-vdW": [0.17, 0.17, 11.1, 11.2, 11.2], "RPBE": [-0.05, 0.0, 13.0, 13.0, 12.8], "log10_prefactor": 12.6}, {"step": "CH* + N* → HCN*", "rev-vdW-DF2": [0.46, 1.07, 2.0, 4.0, 5.3], "r²SCAN+rVV10": [0.45, 1.1, 1.6, 3.7, 5.1], "optB88-vdW": [0.59, 1.15, 1.1, 3.2, 4.7], "RPBE": [0.39, 1.04, 2.3, 4.2, 5.5], "bonds_at_the_saddle": "C–N 1.94 Å", "log10_prefactor": 13.3}, {"step": "HCN* → HCN(g)", "rev-vdW-DF2": [1.33, 1.33, 3.3, 5.7, 7.4], "r²SCAN+rVV10": [1.38, 1.38, 2.8, 5.3, 7.0], "optB88-vdW": [1.31, 1.31, 3.5, 5.9, 7.6], "RPBE": [0.58, 0.58, 11.3, 12.3, 13.0], "log10_prefactor": 17.4}]}]}, "competing_reactions": {"fastest_steps_of_each_reactant_and_ligand": {"Ta((CH3)3CN)(N(CH3)2)3*": [{"step": "Ta((CH3)3CN)(N(CH3)2)3* → Ta((CH3)3CN)(N(CH3)2)2* + N(CH3)2*", "values": "as above"}, {"step": "Ta((CH3)3CN)(N(CH3)2)3* + H* → Ta((CH3)3CN)(N(CH3)2)2* + HN(CH3)2*", "rev-vdW-DF2": [-0.64, 1.13, 3.0, 5.0, 6.5], "r²SCAN+rVV10": [-0.68, 1.23, 1.9, 4.1, 5.7], "optB88-vdW": [-0.53, 1.23, 2.0, 4.2, 5.7], "RPBE": [-1.23, 0.98, 4.6, 6.3, 7.6], "bonds_at_the_saddle": "Ta–N 3.77 Å, N–H 1.53 Å", "log10_prefactor": 14.9}, {"step": "Ta((CH3)3CN)(N(CH3)2)3* → Ta((CH3)3CN)(CH3NCH2)(N(CH3)2)2* + H*", "rev-vdW-DF2": [0.06, 1.22, 0.9, 3.0, 4.4], "r²SCAN+rVV10": [0.1, 1.35, -0.5, 1.8, 3.4], "optB88-vdW": [0.06, 1.22, 1.0, 3.0, 4.5], "RPBE": [0.14, 1.3, 0.1, 2.2, 3.8], "bonds_at_the_saddle": "C–H 2.02 Å", "log10_prefactor": 13.7}, {"step": "Ta((CH3)3CN)(N(CH3)2)3* → Ta((CH3)3CN)(N(CH3)2)3(g)", "rev-vdW-DF2": [2.58, 2.58, -3.4, 1.2, 4.4], "r²SCAN+rVV10": [2.8, 2.8, -5.8, -0.8, 2.7], "optB88-vdW": [2.7, 2.7, -4.6, 0.2, 3.5], "RPBE": [-0.32, 0.0, 13.0, 13.1, 13.1], "log10_prefactor": 23.9}], "Al(CH3)2Cl*": [{"step": "Al(CH3)2Cl* → Al(CH3)Cl* + CH3*", "values": "as above"}, {"step": "Al(CH3)2Cl* → Al(CH3)2* + Cl*", "rev-vdW-DF2": [0.43, 7.0, 8.0, 8.8], "r²SCAN+rVV10": [0.62, 6.5, 7.6, 8.4], "optB88-vdW": [0.41, 0.59, 6.8, 7.9, 8.7], "RPBE": [0.31, 0.52, 7.6, 8.5, 9.2], "bonds_at_the_saddle": "Al–Cl 3.89 Å", "log10_prefactor": 13.1}, {"step": "Al(CH3)2Cl* → Al(CH3)2Cl(g)", "rev-vdW-DF2": [1.51, 1.51, 2.6, 5.2, 7.1], "r²SCAN+rVV10": [1.69, 1.69, 0.7, 3.7, 5.7], "optB88-vdW": [1.48, 1.48, 3.0, 5.6, 7.3], "RPBE": [0.62, 0.62, 12.1, 13.1, 13.1], "log10_prefactor": 18.6}], "H2*": [{"step": "H2* → H2(g)", "values": "as above"}, {"step": "H2* → 2 H*", "rev-vdW-DF2": [0.18, 1.0, 0.3, 1.9, 3.0], "r²SCAN+rVV10": [0.15, 1.01, 0.1, 1.8, 3.0], "optB88-vdW": [0.17, 1.03, -0.1, 1.6, 2.8], "RPBE": [0.28, 1.08, -0.6, 1.2, 2.5], "bonds_at_the_saddle": "H–H 1.22 Å", "log10_prefactor": 10.7}], "(CH3)3CN*": [{"step": "(CH3)3CN* → CH3C(CH2)(CH3)N* + H*", "values": "as above"}], "N(CH3)2*": [{"step": "N(CH3)2* → CH3NCH2* + H*", "values": "as above"}], "CH3*": [{"step": "CH3* → CH2* + H*", "values": "as above"}, {"step": "CH3* → CH3(g)", "rev-vdW-DF2": [2.13, 2.13, -6.2, -2.5, 0.1], "r²SCAN+rVV10": [1.94, 1.94, -4.2, -0.8, 1.5], "optB88-vdW": [2.14, 2.14, -6.3, -2.6, 0.0], "RPBE": [1.8, 1.8, -2.7, 0.4, 2.6], "log10_prefactor": 16.2}]}, "the_precursor_alone": {"about": "One dose and purge of the precursor on the clean face at 400 °C, in rev-vdW-DF2's simulation.", "gases_given_off_less_taken_up_per_nm2": {"CH3NCH2(g)": 9.3, "H2(g)": 5.9, "Ta((CH3)3CN)(N(CH3)2)3(g)": -3.2, "CH3C(CH2)CH3(g)": 2.8, "HN(CH3)2(g)": 0.23, "HCN(g)": 0.13, "CH3(g)": 0.064}, "left_on_each_nm2": {"N*": 1.8, "NH*": 1.1, "(CH3)3CN*": 0.27, "Al*": 0.24, "CCC*": 0.077, "Ta(CH3C(CH2)(CH3)N)*": 0.066}, "one_of_its_routes": "1/5 Al3Ta(s) + Ta((CH3)3CN)(N(CH3)2)3(g) → 3/5 Ta2Al(s) + CH3C(CH2)CH3(g) + 3 CH3NCH2(g) + 2 H2(g) + N*", "steps": [{"step": "Ta((CH3)3CN)(N(CH3)2)3(g) → Ta((CH3)3CN)(N(CH3)2)3*", "values": "as above"}, {"step": "Ta((CH3)3CN)(N(CH3)2)3* → Ta((CH3)3CN)(N(CH3)2)2* + N(CH3)2*", "values": "as above"}, {"step": "Ta((CH3)3CN)(N(CH3)2)2* → Ta((CH3)3CN)(N(CH3)2)* + N(CH3)2*", "values": "as above"}, {"step": "Ta((CH3)3CN)(N(CH3)2)* → Ta(N(CH3)2)* + (CH3)3CN*", "values": "as above"}, {"step": "(CH3)3CN* → CH3C(CH2)(CH3)N* + H*", "values": "as above"}, {"step": "CH3C(CH2)(CH3)N* → CH3C(CH2)CH3* + N*", "values": "as above"}, {"step": "CH3C(CH2)CH3* → CH3C(CH2)CH3(g)", "values": "as above"}, {"step": "Ta(N(CH3)2)* → Ta* + N(CH3)2*", "values": "as above"}, {"step": "N(CH3)2* → CH3NCH2* + H*", "times": "3", "values": "as above"}, {"step": "CH3NCH2* → CH3NCH2(g)", "times": "3", "values": "as above"}, {"step": "2 H* → H2*", "times": "2", "values": "as above"}, {"step": "H2* → H2(g)", "times": "2", "values": "as above"}, {"step": "Ta* → Ta(s)", "values": "as above"}, {"step": "2/5 Al3Ta(s) → 1/5 Ta2Al(s) + Al*", "times": "1/2", "values": "as above"}, {"step": "2 Ta(s) + Al* → Ta2Al(s)", "times": "1/2", "values": "as above"}]}, "by_thermodynamics": {"about": "Each reactant's most favourable overall reaction by itself or with the film, whatever its rate, among the calculated solids and this network's gases, by rev-vdW-DF2's free energy at 300 °C.", "Ta((CH3)3CN)(N(CH3)2)3": {"reaction": "48/13 Al3Ta(s) + Ta((CH3)3CN)(N(CH3)2)3(g) → 23/13 Al4C3(s) + 4 AlN(s) + 61/13 TaC(s) + 27/2 H2(g)", "electronic energy, and free energy at 200, 300 and 400 °C with each gas at 1 bar, in eV": {"rev-vdW-DF2": [-10.73, -20.19, -21.51, -22.87], "r²SCAN+rVV10": [-10.82, -20.27, -21.6, -22.96], "optB88-vdW": [-12.37, -21.82, -23.14, -24.5], "RPBE": [-5.32, -14.77, -16.09, -17.45]}, "agreement": "The functionals agree on the sign at 300 °C, where they differ by up to 7.05 eV, or 34% of its mean size."}, "Al(CH3)2Cl": {"reaction": "6/13 Al3Ta(s) + Al(CH3)2Cl(g) → 0.5128 Al4C3(s) + 1/3 AlCl3(s) + 6/13 TaC(s) + 3 H2(g)", "electronic energy, and free energy at 200, 300 and 400 °C with each gas at 1 bar, in eV": {"rev-vdW-DF2": [-0.26, -1.36, -1.48, -1.61], "r²SCAN+rVV10": [-0.22, -1.31, -1.43, -1.56], "optB88-vdW": [-0.47, -1.57, -1.69, -1.81], "RPBE": [1.08, -0.02, -0.14, -0.27]}, "agreement": "The functionals agree on the sign at 300 °C, where they differ by up to 1.55 eV, or 131% of its mean size."}, "H2": "none"}, "decomposition_in_the_gas": {"method": "Single points in Gaussian bases in our DFT code, on PBE0-D3(BJ) structures, for the single steps that a search with the learned potential OrbMol-v2 found likeliest. Saddles have transition-state theory's rates, and bonds that break without one a ceiling, from rejoining at every collision. The rates are for 10 Pa of the vapour in 100 Pa of N2, and are forward ones alone, so less is lost where the products rejoin. Surfaces, chains and routes of several steps aren't counted, and can be far faster. Against 5 measured rates of silanes' and aluminium alkyls' eliminations at high pressure, the rates were off by a mean factor of 18.1 in ωB97M-V, 19.8 in PBE0-D3(BJ) and 86.0 in r²SCAN-D4. As free-energy barriers, in ωB97M-V, 8 differences between them of over 0.2 eV (0.68 on average) were 29% off, and 100% had the right sign. So ωB97M-V missed our pass mark (tenfold, with differences under 50% off and 85% right in sign). No transition metal's rate was checked, nor the slowing at low pressure. These rates aren't in the simulation.", "Ta((CH3)3CN)(N(CH3)2)3": {"fastest_at_400_°C": "Ta((CH3)3CN)(N(CH3)2)3 → Ta((CH3)3CN)(CH3NCH2)(N(CH3)2) + HN(CH3)2", "log10 of a ceiling on the calculated channels' forward rate per second at 200, 300 and 400 °C": {"ωB97M-V": [-7.6, -3.8, -0.8], "PBE0-D3(BJ)": [-8.4, -4.2, -0.8], "r²SCAN-D4": [-7.3, -3.5, -0.3], "ωB97M(2)": [-7.4, -3.7, -0.9]}}, "Al(CH3)2Cl": {"fastest_at_400_°C": "Al(CH3)2Cl → Al(CH3)Cl + CH3", "doubts": ["Some of these results are doubtful; see the notes after them."], "log10 of a ceiling on the calculated channels' forward rate per second at 200, 300 and 400 °C": {"ωB97M-V": [-21.8, -14.8, -9.9], "PBE0-D3(BJ)": [-19.4, -12.7, -8.2], "r²SCAN-D4": [-18.0, -11.5, -7.2], "ωB97M(2)": [-21.3, -14.4, -9.6], "CCSD(T)": [-20.6, -13.8, -9.1]}, "notes_on_the_results": {"doubts": ["The splitting of Al2(CH3)4Cl2 isn't counted as decomposition. In ωB97M-V, 0.942% of the formula units in 10 Pa are single Al(CH3)2Cl at 100 °C, and 100% at 400 °C. The total lacks their reactions with each other, and the oligomers' own channels."]}}, "H2": {"fastest_at_400_°C": "H2 → 2 H", "log10 of a ceiling on the calculated channels' forward rate per second at 200, 300 and 400 °C": {"ωB97M-V": [-39.8, -31.6, -25.8], "PBE0-D3(BJ)": [-38.0, -30.1, -24.5], "r²SCAN-D4": [-39.4, -31.3, -25.6], "ωB97M(2)": [-39.8, -31.6, -25.8], "CCSD(T)": [-40.2, -31.9, -26.1]}}}}, "simulated_growth": {"about": "Simulated every 25 °C. Growth is the metal's atoms a nm² in the last cycle, and counts from 0.15. It's unlimited, as in chemical vapour deposition, if it's over 30 or if a dose of the precursor by itself still deposits over a quarter as much after 200 to 1,900 s of it, on the shared steps, which lack any traps or routes that this cycle's add. That deposit may then still be changing, by tenfold or more. What one reactant deposits otherwise is named at about that share, and etching is a net loss of the metal. Such rates assume an endless supply of gas. Self-limited growth needn't be saturated, since the cycle may clear the residues that stop a reactant by itself. A window is where growth is self-limited, the metal's share of the deposit is within 9 at.% of the film's, the precursor doesn't go on depositing with its residues, and no foreign solid is named. One is named only if it's favoured at the end of every dose (in unlimited growth, of the precursor's), among the elements and the incomplete set of compounds, nearly all binary, that were calculated. The face also has to hold over one atom a nm² of each of its foreign elements, even if only in whole ligands, so a solid may be favoured within a window too. Of several, the one that gains most for each of its atoms is named, though another may be more stable. Where the cycles swing, and no solid passes that test in all of them, one that passes it in over half of them is named. All four functionals put every checked deposition from a halide, a carbonyl or RuO4 too far uphill, by about half of its enthalpy's mean size, so a lack of growth, or etching, may be false even where they agree.", "doubt": "Any metal from the precursor by itself grows at this compound face's rates, though it would soon cover the face, so such growth may be false. The precursor's carbon has no sink in the model's main runs, so any that stays shuts the face, and limits the growth by assumption. A lack of deposition by the precursor alone, or a window's upper end, is therefore no sign that it's stable. In the other limit, if its carbon can also become graphite with no barrier, which may be too easy, the precursor alone first goes on depositing at 350 °C in rev-vdW-DF2. Only bare C atoms and chains become graphite, so any other fragments can jam the face, and delay that by over 100 K.", "rev-vdW-DF2": {"outcomes": {"50 °C": "no growth of Al3Ta, with solid AlN favoured", "75 to 150 °C": "no growth of Al3Ta, with solid TaC favoured", "175 °C": "no growth of Al3Ta, with solid AlN favoured", "200 to 225 °C": "no growth of Al3Ta, with solid TaC favoured", "250 to 300 °C": "no growth of Al3Ta, with solid AlN favoured", "325 °C": "no growth of Al3Ta, with solid TaC favoured", "350 °C": "no growth of Al3Ta, with solid TaC favoured; the precursor by itself deposits more if its residues can form TaN", "375 to 400 °C": "no growth of Al3Ta, with solid C favoured", "425 to 450 °C": "no growth of Al3Ta, with solid C favoured; the co-reactant by itself, from the clean face, goes on depositing its own metal", "475 to 500 °C": "the cycles deposit an excess of the co-reactant's metal, with solid C favoured; the co-reactant by itself, from the clean face, goes on depositing its own metal", "525 °C": "the cycles deposit an excess of the co-reactant's metal, with solid C favoured; the co-reactant by itself, from the clean face, goes on depositing its own metal; the precursor by itself deposits more if its residues can form TaN", "550 to 575 °C": "the cycles deposit an excess of the co-reactant's metal, with solid C favoured; the co-reactant by itself, from the clean face, goes on depositing its own metal", "600 to 625 °C": "the cycles deposit an excess of the co-reactant's metal, with solid C favoured; the co-reactant by itself, from the clean face, goes on depositing its own metal; the precursor by itself deposits more if its residues can form TaN"}, "°C": [100, 150, 200, 250, 300, 350, 400], "Ta in a cycle": [0, 0, 0, 0, 0, 0, 0], "Al in a cycle": [0, 0, 0, 0.0094, 0, 0], "Ta from the precursor alone, with no sink for its carbon": [0, 0, 0, 0, 0.028, 0.1, 0.086], "the same if its residues can form solids": [0, 0, 0, 0, 0.029, 0.021], "Ta from the precursor alone, if its residues can form solids, and its carbon graphite, with no barrier": [0, 0, 0, 0, 0.029, 3.1], "still_changing_in_the_last_cycle": "200, 275 to 325 and 450 to 475 °C", "C left in broken ligands by its first dose": [0, 0.01, 0.36, 0.022, 0.036], "at_400_°C_where_the_cycles_give_no_growth": {"left_on_each_nm2": {"Al*": 9.1, "CCC*": 5.4}}}, "r²SCAN+rVV10": {"outcomes": {"50 °C": "no growth of Al3Ta", "75 to 150 °C": "no growth of Al3Ta, with solid TaC favoured", "175 to 250 °C": "no growth of Al3Ta, with solid AlN favoured", "275 to 300 °C": "no growth of Al3Ta, with solid AlN favoured; the co-reactant by itself, from the clean face, goes on depositing its own metal", "325 to 625 °C": "the cycles deposit an excess of the co-reactant's metal, with solid C favoured; the co-reactant by itself, from the clean face, goes on depositing its own metal", "650 °C": "the cycles deposit an excess of the co-reactant's metal, with solid C favoured; the co-reactant by itself, from the clean face, goes on depositing its own metal; the precursor by itself deposits more if its residues can form TaC"}, "°C": [100, 150, 200, 250, 300, 350, 400], "Ta in a cycle": [0, 0, 0, 0, 0.019, 0, 0], "Al in a cycle": [0, 0, 0, 0, 0.73, 11, 130], "Ta from the precursor alone, with no sink for its carbon": [0, 0, 0, 0, 0, 0.028, 0.018], "Ta from the precursor alone, if its residues can form solids, and its carbon graphite, with no barrier": [0, 0, 0, 0, 0], "atoms from Al(CH3)2Cl alone, in one dose after a long exposure of the clean face": [0, 0, 0, 0.061, 1.3, 15, 180], "still_changing_in_the_last_cycle": "100 and 325 to 425 °C", "C left in broken ligands by its first dose": [0, 0, 0.05, 0.028, 0.018]}, "optB88-vdW": {"outcomes": {"50 °C": "no growth of Al3Ta, with solid AlN favoured", "75 to 125 °C": "no growth of Al3Ta, with solid TaC favoured", "150 to 325 °C": "no growth of Al3Ta, with solid AlN favoured", "350 °C": "no growth of Al3Ta, with solid TaC favoured", "375 to 400 °C": "no growth of Al3Ta, with solid TaC favoured; the precursor by itself deposits more if its residues can form TaN", "425 °C": "no growth of Al3Ta, with solid TaC favoured", "450 to 500 °C": "no growth of Al3Ta, with solid C favoured", "525 to 625 °C": "no growth of Al3Ta, with solid C favoured; the precursor by itself deposits more if its residues can form TaN", "650 °C": "no growth of Al3Ta, with solid TaC favoured; the precursor by itself deposits more if its residues can form TaN"}, "°C": [100, 150, 200, 250, 300, 350, 400], "Ta in a cycle": [0, 0, 0, 0, 0.0057, 0, 0], "Al in a cycle": [0, 0, 0, 0, -0.095, 0, 0], "Ta from the precursor alone, with no sink for its carbon": [0, 0, 0, 0.007, 0.012, 0.028, 0.14], "the same if its residues can form solids": [0, 0, 0, 0.007, 0.014, 0.12, 0.36], "Ta from the precursor alone, if its residues can form solids, and its carbon graphite, with no barrier": [0, 0, 0, 0.007, 0.014, 0.14], "still_changing_in_the_last_cycle": "300 to 325 °C", "where_the_film_loses_almost_only_Al,_which_can't_last": "175 °C", "C left in broken ligands by its first dose": [0, 0.074, 0.24, 0.025, 0.085], "at_400_°C_where_the_cycles_give_no_growth": {"left_on_each_nm2": {"CCC*": 5.4, "Al*": 1.2}}}, "RPBE": {"outcomes": {"50 to 275 °C": "no growth of Al3Ta", "300 °C": "no growth of Al3Ta; the co-reactant by itself, from the clean face, goes on depositing its own metal", "325 to 400 °C": "the cycles deposit an excess of the co-reactant's metal; the co-reactant by itself, from the clean face, goes on depositing its own metal", "425 to 525 °C": "the cycles deposit an excess of the co-reactant's metal, with solid C favoured; the co-reactant by itself, from the clean face, goes on depositing its own metal", "550 to 575 °C": "the cycles deposit an excess of the co-reactant's metal, with solid C favoured", "600 to 625 °C": "no growth of Al3Ta, with solid TaC favoured", "650 °C": "no growth of Al3Ta"}, "°C": [100, 150, 200, 250, 300, 350, 400], "Ta in a cycle": [0, 0, 0, 0, 0, 0, 0], "Al in a cycle": [0, 0, 0, 0, 0.67, 9.7, 85], "Ta from the precursor alone, with no sink for its carbon": [0, 0, 0, 0, 0, 0, 0], "Ta from the precursor alone, if its residues can form solids, and its carbon graphite, with no barrier": [0, 0, 0, 0, 0, 0, 0], "atoms from Al(CH3)2Cl alone, in one dose after a long exposure of the clean face": [0, 0, 0, 0.019, 0.67, 9.7, 85], "C left in broken ligands by its first dose": [0, 0, 0, 0, 0, 0, 0], "at_300_°C_where_the_cycles_give_no_growth": {"left_on_each_nm2": {"Al*": 15}}}, "rev-vdW-DF2, if every adsorbate crowds every other": {"50 °C": "no growth of Al3Ta, with solid AlN favoured", "75 to 175 °C": "no growth of Al3Ta, with solid TaC favoured", "200 to 325 °C": "no growth of Al3Ta, with solid AlN favoured", "350 to 375 °C": "no growth of Al3Ta, with solid TaC favoured; the precursor by itself deposits more if its residues can form TaN", "400 to 550 °C": "no growth of Al3Ta, with solid TaC favoured", "575 °C": "no growth of Al3Ta, with solid TaC favoured; the precursor by itself deposits more if its residues can form TaN", "600 °C": "unlimited growth, with solid TaC favoured; the precursor by itself deposits more if its residues can form TaN", "625 to 650 °C": "unlimited growth, off the film's composition, with solid TaC favoured; the precursor by itself deposits more if its residues can form TaN"}, "rev-vdW-DF2, if a metal atom can join or leave the film with one halogen, as at a kink": {"50 °C": "no growth of Al3Ta, with solid AlN favoured", "75 to 150 °C": "no growth of Al3Ta, with solid TaC favoured", "175 °C": "no growth of Al3Ta, with solid AlN favoured", "200 to 225 °C": "no growth of Al3Ta, with solid TaC favoured", "250 to 300 °C": "no growth of Al3Ta, with solid AlN favoured", "325 °C": "no growth of Al3Ta, with solid TaC favoured", "350 °C": "no growth of Al3Ta, with solid TaC favoured; the precursor by itself deposits more if its residues can form TaN", "375 to 400 °C": "no growth of Al3Ta, with solid C favoured", "425 to 450 °C": "no growth of Al3Ta, with solid C favoured; the co-reactant by itself, from the clean face, goes on depositing its own metal", "475 to 500 °C": "the cycles deposit an excess of the co-reactant's metal, with solid C favoured; the co-reactant by itself, from the clean face, goes on depositing its own metal", "525 °C": "the cycles deposit an excess of the co-reactant's metal, with solid C favoured; the co-reactant by itself, from the clean face, goes on depositing its own metal; the precursor by itself deposits more if its residues can form TaN", "550 to 575 °C": "the cycles deposit an excess of the co-reactant's metal, with solid C favoured; the co-reactant by itself, from the clean face, goes on depositing its own metal", "600 to 625 °C": "the cycles deposit an excess of the co-reactant's metal, with solid C favoured; the co-reactant by itself, from the clean face, goes on depositing its own metal; the precursor by itself deposits more if its residues can form TaN"}}, "one_simulated_cycle": {"about": "Cycle 100 of rev-vdW-DF2's simulation at 400 °C, on each nm². Only the largest amounts are given.", "doses": [{"dose": "Ta((CH3)3CN)(N(CH3)2)3", "gases_given_off_less_taken_up": {}, "left_after_its_purge": {"Al*": 9.1, "CCC*": 5.4}, "change_in_solids": {}}, {"dose": "Al(CH3)2Cl", "gases_given_off_less_taken_up": {"Al(CH3)2Cl(g)": -13000, "Al(CH3)3(g)": 6500, "Al(CH3)Cl2(g)": 6500, "CH3(g)": 40, "AlCl(g)": 20, "[Al(CH3)2Cl]2(g)": -3.8, "AlCl3(g)": 0.052}, "left_after_its_purge": {"Al*": 9.1, "CCC*": 5.4}, "change_in_solids": {}}, {"dose": "H2", "gases_given_off_less_taken_up": {}, "left_after_its_purge": {"Al*": 9.1, "CCC*": 5.4}, "change_in_solids": {}}], "atoms_still_piling_up_in_each_cycle": {"Al": 0.028}}, "simulated_window_up_to_400_°C": {"rev-vdW-DF2": "none", "r²SCAN+rVV10": "none", "optB88-vdW": "none", "RPBE": "none", "agreement": "No functional has one.", "rev-vdW-DF2, if every adsorbate crowds every other": "none", "rev-vdW-DF2, if a metal atom can join or leave the film with one halogen, as at a kink": "none"}}